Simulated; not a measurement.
{"formula": "La2Bi7O14", "space_group": "P1", "property": "band gap and magnetic moments under pressure", "method": {"name": "r²SCAN, from cells of slightly less and more volume with the shape and atoms relaxed, at 0 K", "program": "dft", "known_error": "In our tests of r²SCAN on nine mostly stiff crystals without moments, the gap's dE/d ln V was on average 1.0 eV from the measured one and its dE/dP 7 meV per GPa, though a soft crystal's error per GPa can be many times that, and those tests say nothing of a magnet's slopes."}, "notes": ["The slopes leave out spin–orbit coupling, which can change them.", "The remaining notes are on the crystal's structure and ground state.", "r²SCAN can choose the wrong magnetic order, or give one to a crystal that really has none."], "caution": "Some of these results are doubtful; see the notes after them.", "values": {"gap_slope_with_pressure_meV_per_GPa": null, "gap_slope_with_log_volume_eV": null, "least_direct_gap_slope_with_log_volume_eV": null, "log_moment_slope_with_log_volume": null, "hydrostatic_bulk_modulus_GPa": null}, "structure": {"cell": {"a": 6.978, "b": 7.116, "c": 10.095, "alpha": 71.86, "beta": 73.38, "gamma": 61.55}, "sites": [["La", "1a", 0, 0, 0], ["La", "1a", 0.318, 0.3421, 0.0219], ["Bi", "1a", 0.1508, 0.7913, 0.6849], ["Bi", "1a", 0.3049, 0.524, 0.34], ["Bi", "1a", 0.4377, 0.0821, 0.7004], ["Bi", "1a", 0.5924, 0.8706, 0.3534], ["Bi", "1a", 0.6344, 0.7026, 0.0411], ["Bi", "1a", 0.7266, 0.3727, 0.6942], ["Bi", "1a", 0.935, 0.2373, 0.3373], ["O", "1a", 0.0113, 0.2114, 0.129], ["O", "1a", 0.0763, 0.6931, 0.91], ["O", "1a", 0.0915, 0.108, 0.7369], ["O", "1a", 0.1048, 0.4377, 0.2566], ["O", "1a", 0.2622, 0.9409, 0.3944], ["O", "1a", 0.3329, 0.6561, 0.1171], ["O", "1a", 0.3818, 0.4073, 0.7261], ["O", "1a", 0.3825, 0.0127, 0.9224], ["O", "1a", 0.5418, 0.197, 0.3612], ["O", "1a", 0.4936, 0.7638, 0.6761], ["O", "1a", 0.6279, 0.9651, 0.1244], ["O", "1a", 0.627, 0.5673, 0.2757], ["O", "1a", 0.6834, 0.3326, 0.9098], ["O", "1a", 0.7661, 0.0383, 0.6947]], "relaxed_in": "r²SCAN", "starting_structure": "a calculated one from the Alexandria database"}, "ground_state": {"method": "r²SCAN", "program": "dft", "energy_above_hull_meV_per_atom": 66, "band_gap_eV": 0.47, "band_gap_with_spin_orbit_eV": 0.43, "magnetic_order": "antiferromagnetic"}, "notes_on_the_results": {"notes": ["Under pressure the structure rearranges, with atoms moving by up to 0.32 Å, so the numbers that follow may be far off, and don't count as results. With 2% less and more volume (steps of 0.02 in ln V), and the shape and atoms relaxed, in the same magnetic order, the pressure changes by +0.55 and −0.50 GPa, which is a bulk modulus of 26.2 GPa. Each 1% of volume changes a by 0.16%, b by 0.24% and c by 0.66%, and the angles too. Since layers, chains and molecules are too easily squeezed without dispersion forces, that modulus can't be trusted, and nor can a slope per GPa, so neither counts as a result. The r²SCAN gap changes by −44 meV when squeezed and by +42 meV when stretched, so dE/d ln V is 2.15 eV and dE/dP is −82.1 meV per GPa. The least direct gap changes by −46 meV when squeezed and by +31 meV when stretched. Those make no single slope. The squeezed side alone gives a dE/d ln V of 2.32 eV and the stretched side 1.54, and neither counts as a result. The moments are too weak for a slope, at 0.045 μB per atom. From the squeezed cell to the stretched one, the integral of the spin density's size is 0.044, 0.045 and 0.045 μB per atom.", "Its elastic constants didn't settle whether the structure is mechanically stable, and these results are for it with its symmetry kept.", "The remaining notes are on the crystal's structure and ground state.", "The crystal's relaxation moved far from the starting structure.", "Learned potentials relaxed some other structures of this formula and put them higher, and DFT didn't calculate them, so one may still be lower.", "The ground state's band edges weren't searched for again with spin–orbit coupling, so its gap with that may be too wide.", "In r²SCAN, a gap as narrow as this crystal's is often half the real one, or less."]}, "run_times": {"this_property": ["r²SCAN relaxation in a fixed cell, 11 runs (46 atoms, 48 k-points, spin-polarised): from 7.1 min (7 steps) to 17 min (9 steps) on 16 vCPUs (AMD EPYC), summing to 2.0 h.", "r²SCAN single point with band energies, 3 runs (46 atoms, 48 k-points, spin-polarised): from 2.4 min to 3.1 min (both of those: bands at 48 k-points) on 16 vCPUs (AMD EPYC), summing to 8.4 min.", "Together these used 34 vCPU-hours."]}}